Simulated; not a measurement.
{"formula": "BaAg3Ga", "space_group": "Imma", "property": "electric field gradients and quadrupole couplings", "method": {"name": "r²SCAN", "program": "dft", "known_error": "In our tests on 74 crystals, 83 quadrupole couplings of various elements lay typically 10% from the measured ones, and within 25% four times in five, though small ones can be far off."}, "notes": ["The gradients are for atoms at rest. Vzz is the tensor's principal value of largest size. A coupling is the size of eQVzz/h, for the isotope's tabulated quadrupole moment Q (Stone, IAEA, INDC(NDS)-0833, 2021). A site's number counts its element's sites in the structure's order."], "caution": "Some of these results are doubtful; see the notes after them.", "structure": {"cell": {"a": 6.27, "b": 9.87, "c": 8.088}, "sites": [["Ba", "4e", 0, 0.25, 0.429], ["Ag", "4e", 0, 0.25, 0.8971], ["Ag", "8g", 0.25, 0.5436, 0.25], ["Ga", "4a", 0, 0, 0]], "relaxed_in": "r²SCAN", "starting_structure": "a calculated one from the Alexandria database"}, "values": {"sites": {"Ba": {"Vzz_1e21_V_per_m2": 3.2, "asymmetry": 0.96, "isotope": "137Ba", "quadrupole_coupling_size_MHz": 18.3, "highest_NQR_line_MHz": 10.5}, "Ag1": {"Vzz_1e21_V_per_m2": -9.8, "asymmetry": 0.16}, "Ag2": {"Vzz_1e21_V_per_m2": -10.5, "asymmetry": 0.22}, "Ga": {"Vzz_1e21_V_per_m2": 4.23, "asymmetry": 0.3, "Vzz_axis": "at 69° to its shortest bond (to Ag)", "isotope": "69Ga", "quadrupole_coupling_size_MHz": 17.5, "highest_NQR_line_MHz": 8.88}}}, "ground_state": {"method": "r²SCAN", "program": "dft", "energy_above_hull_meV_per_atom": 54, "magnetic_order": "none"}, "notes_on_the_results": {"notes": ["By Löwdin's projections, Ga's p orbital along the axis of Vzz holds 0.92 electrons, and the two across it 1.00 each on average. These counts move charge from anions to cations, so they compare only between sites with like neighbours, and to about 0.03 electron. In our tests an imbalance of under 0.2 electron followed the gradient poorly.", "At Ba, Ag1 and Ag2, a coarser mesh of k-points may change the gradient by up to a quarter, or by 0.04 × 10²¹ V/m² where it is small.", "Where the asymmetry is near 1, Vzz's sign and axis say little.", "The remaining notes are on the crystal's structure and ground state.", "Another structure of this formula, one from Alexandria in space group Fmm2, lies 24 meV per atom below the crystal."]}, "run_times": {"this_property": ["r²SCAN single point with electric field gradients, 2 runs (10 atoms): 23 s (768 k-points) and 34 s (1,728 k-points) on 16 vCPUs (Intel Xeon).", "r²SCAN single point (10 atoms, 360 k-points): 65 s on 4 vCPUs (Intel Xeon).", "Together these used 20 vCPU-minutes."]}}